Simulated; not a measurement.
{"formula": "Yb2Sn", "space_group": "P6_3/mmc", "property": "electric field gradients and quadrupole couplings", "method": {"name": "r²SCAN", "program": "dft", "known_error": "In our tests on 74 crystals, 83 quadrupole couplings of various elements lay typically 10% from the measured ones, and within 25% four times in five, though small ones can be far off."}, "notes": ["The gradients are for atoms at rest. Vzz is the tensor's principal value of largest size. A site's number counts its element's sites in the structure's order.", "Spin–orbit coupling is left out, which can move the gradients at and beside Yb and Sn. In our tests it moved some heavy elements' by next to nothing, and Bi's in Bi₂Se₃ by over half.", "The remaining notes are on the crystal's structure and ground state.", "r²SCAN binds trivalent Yb too weakly, by about 0.6 eV for each Yb atom beyond its usual error, and divalent YbCl₂ by 0.4, in our tests against measurement. It also puts Yb's filled 4f levels too high, which narrows the gap of a compound of divalent Yb or closes it."], "caution": "Some of these results are doubtful; see the notes after them.", "values": {"sites": {"Yb1": {"Vzz_1e21_V_per_m2": null}, "Yb2": {"Vzz_1e21_V_per_m2": null}, "Sn": {"Vzz_1e21_V_per_m2": 2.2, "asymmetry": 0.0, "Vzz_axis": "along c (towards a neighbouring Yb)"}}}, "structure": {"cell": {"a": 5.323, "c": 6.847}, "sites": [["Yb", "2a", 0, 0, 0], ["Yb", "2c", "1/3", "2/3", 0.25], ["Sn", "2d", "1/3", "2/3", 0.75]], "relaxed_in": "r²SCAN", "starting_structure": "a measured one from the Crystallography Open Database"}, "ground_state": {"method": "r²SCAN", "program": "dft", "energy_above_hull_meV_per_atom": 0, "magnetic_order": "none"}, "notes_on_the_results": {"notes": ["In 10²¹ V/m², Vzz comes out as −2.46 (asymmetry 0.00) at Yb1 and +2.48 (asymmetry 0.00) at Yb2. That isn't given as a value, since the f shell may be partly filled, and this calculation can't be relied on for which of its orbitals are filled.", "By Löwdin's projections, Sn's p orbital along the axis of Vzz holds 0.98 electrons, and the two across it 1.01 each on average. These counts move charge from anions to cations, so they compare only between sites with like neighbours, and to about 0.03 electron. In our tests an imbalance of under 0.2 electron followed the gradient poorly.", "The remaining notes are on the crystal's structure and ground state.", "One compound that might be among its lowest competing phases, Yb₅Sn₃ (from the Materials Project, space group P6_3/mcm, with 16 atoms in its primitive cell), went uncalculated, so the energy above the hull may be too low.", "Learned potentials relaxed some other structures of this formula and put them higher, and DFT didn't calculate them, so one may still be lower.", "Spin–orbit coupling takes the ground state's density of states at the Fermi level from 0.73 to 7.49 per eV per atom. So large a change may come from a sharp peak, and is then unreliable."]}, "run_times": {"this_property": ["r²SCAN single point with electric field gradients (6 atoms, 3,072 k-points): 12 s on 16 vCPUs (AMD EPYC).", "r²SCAN single point with electric field gradients (6 atoms, 1,440 k-points): 31 s on 4 vCPUs (AMD EPYC).", "r²SCAN single point (6 atoms, 800 k-points): 27 s on 4 vCPUs (AMD EPYC).", "Together these used 7.1 vCPU-minutes."]}}